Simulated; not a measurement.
{"formula": "Li2MgFeF6", "space_group": "P1", "property": "effective masses", "method": {"name": "r²SCAN+U without spin–orbit coupling or phonons, as the bare bands' conductivity masses, averaged over each edge's carriers at 300 K", "program": "The DFT code and BoltzTraP2 26.3.1"}, "notes": ["A carrier's mass is the harmonic mean over directions.", "The distance to the next band is the least at one k-point, among the states within 0.1 eV of the edge.", "A density-of-states mass is that of one band with both spins which would hold as many carriers.", "The moments are held in their order, which a real crystal may have lost at 300 K. Another order, even of nearly the same energy, can halve or double a heavy mass.", "Values are capped at 50 mₑ. A heavier mass is only rough, and the interpolation's noise can make it far too light.", "These masses can depend strongly on the U, and with the same U two codes differed by a quarter in one of our tests. Real carriers in such a crystal may hop as small polarons, which are left out.", "Coordinates of k are in the reciprocal axes of the conventional cell.", "The remaining notes are on the crystal's structure and ground state.", "In our tests on five chlorides and bromides, the gap in r²SCAN with a U was up to 1.5 eV too narrow. We have tested no fluoride, whose gap may be several eV too narrow.", "r²SCAN+U can choose the wrong magnetic order, or give one to a crystal that really has none."], "caution": "Some of these results are doubtful; see the notes after them.", "values": {"electron_mass_mₑ": "over 50", "electron_masses_by_direction_mₑ": {"at 4° from a": "over 50", "at 27° from b": "over 50", "at 6° from the normal to the ab plane": "over 50"}, "electron_density_of_states_mass_mₑ": 33, "effective_density_of_conduction_states_at_300_K_per_cm3": 4.7e+21, "conduction_bottom_at": "zone-boundary point k = (0.5, 0, −0.5)", "distance_to_the_next_conduction_band_of_its_spin_eV": 0.02, "distance_to_the_conduction_bottom_of_the_other_spin_eV": 0.27, "hole_mass_mₑ": "over 50", "hole_masses_by_direction_mₑ": {"at 18° from [110]": "over 50", "at 3° from [1−1−1]": "over 50", "at 20° from [111]": "over 50"}, "hole_density_of_states_mass_mₑ": 23, "effective_density_of_valence_states_at_300_K_per_cm3": 2.8e+21, "valence_top_at": "zone-boundary point k = (0, 0, 0.5)", "distance_to_the_next_valence_band_of_its_spin_eV": "over 3", "distance_to_the_valence_top_of_the_other_spin_eV": 1.91}, "structure": {"cell": {"a": 5.064, "b": 5.07, "c": 5.441, "alpha": 116.76, "beta": 91.18, "gamma": 119.66}, "sites": [["Li", "1a", 0, 0, 0], ["Li", "1a", 0.4879, 0.9814, 0.4921], ["Mg", "1a", 0.6979, 0.4067, 0.1135], ["Fe", "1a", 0.2011, 0.4109, 0.62], ["F", "1a", 0.0927, 0.8898, 0.3214], ["F", "1a", 0.299, 0.9243, 0.8346], ["F", "1a", 0.4192, 0.5225, 0.3176], ["F", "1a", 0.607, 0.5329, 0.8336], ["F", "1a", 0.7939, 0.225, 0.332], ["F", "1a", 0.8956, 0.2116, 0.8323]], "relaxed_in": "r²SCAN+U (U = 2.5 eV on Fe)", "starting_structure": "a calculated one from the Alexandria database"}, "ground_state": {"method": "r²SCAN+U", "program": "dft", "energy_above_hull_meV_per_atom": 24, "magnetic_order": "ferromagnetic", "kind_of_order_is_decided_in_this_method": false}, "notes_on_the_results": {"notes": ["Electrons, whose edge lies at the zone-boundary point k = (0.5, 0, −0.5): 83 mₑ at 4° from a, 170 at 27° from b and 520 at 6° from the normal to the ab plane, with a harmonic mean of 150. Their density-of-states mass, that of one band with both spins which would hold as many carriers as all their valleys do, is 32.7 mₑ. At the edge's own wavevector, the next band of its spin lies 0.06 eV higher. Among the states within 0.1 eV of the edge, that vertical distance falls to about 0.02 eV. The other spin's edge lies about 0.27 eV higher.", "Holes, whose edge lies at the zone-boundary point k = (0, 0, 0.5): 53 mₑ at 18° from [110], 130 at 3° from [1−1−1] and 300 at 20° from [111], with a harmonic mean of 100. Their density-of-states mass, that of one band with both spins which would hold as many carriers as all their valleys do, is 23.0 mₑ. At the edge's own wavevector, the next band of its spin lies 4.12 eV lower. Among the states within 0.1 eV of the edge, that vertical distance falls to about 3.92 eV. The other spin's edge lies about 1.91 eV lower.", "The remaining notes are on the crystal's structure and ground state.", "The magnetic order is undecided, since the lowest states are too close to rank with confidence."], "on_the_method": {"known_error": "We have no test on magnets or on bands as narrow as its electrons' and holes', whose masses depend strongly on the functional and the U, and whose real carriers often hop as small polarons."}}, "run_times": {"this_property": ["r²SCAN+U single point with band energies, 4 runs (10 atoms, 384 k-points, spin-polarised): from 27 s (bands at 102 k-points) to 69 s (bands at 260 k-points) on 16 vCPUs (Intel Xeon), summing to 3.4 min.", "BoltzTraP2, band interpolation and Boltzmann transport (10 atoms, 5 bands, 322 irreducible k-points): 9 s on 4 vCPUs (AMD EPYC).", "Together these used 55 vCPU-minutes."]}}